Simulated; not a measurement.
{"formula": "CoI2·2H2O", "space_group": "P-1", "property": "relaxed structure and formation energy", "method": {"name": "r²SCAN+U+rVV10 (U = 2.3 eV on Co)", "program": "dft", "known_error": "On molecular and organic crystals with hydrogen in our tests, none with a Hubbard U, it put 14 formation energies 0.1 eV per atom below their measured enthalpies, and made volumes 5% too small, on average. Its competing phases and elements may have used any of our builds. Put on one zero, their energies agreed within 0.13 meV per atom in nine of ten, but about one magnetic run in fifty ended in another state."}, "notes": ["The values with spin–orbit coupling rest on a further run, with no atom moved and the spins started along c. All the others leave it out.", "The hull is built from a list of measured and predicted phases of these elements, in the same method. Most of those were relaxed by a learned potential and then loosely by DFT, which in a few left the potential's cell as it was.", "The energies of the metals with a U, and of O₂, F₂ and Cl₂, each have a shift that is fitted to measured formation enthalpies.", "The formation energy leaves out zero-point energy, which matters with so much hydrogen.", "A label such as H1 counts that element's sites, in the structure's order.", "Our list of phases has no other structure of this formula, so none was compared.", "Its gap is called direct or indirect in the zone of the magnetic cell, which is twice as large as the crystal's primitive cell and folds its bands.", "In our tests on oxides, the gap in r²SCAN with a U missed measured ones by 0.5 eV on average, and was about as often too wide as too narrow.", "r²SCAN+U+rVV10 can choose the wrong magnetic order, or give one to a crystal that really has none.", "With a U, an order of the d orbitals can distort a crystal far more than it really does."], "caution": "Some of these results are doubtful; see the notes after them.", "structure": {"cell": {"a": 4.055, "b": 5.788, "c": 6.59, "alpha": 97.6, "beta": 105.97, "gamma": 92.75}, "sites": [["Co", "1a", 0, 0, 0], ["O", "2i", 0.0602, 0.7249, 0.168], ["H", "2i", 0.125, 0.3981, 0.8565], ["H", "2i", 0.158, 0.7603, 0.3228], ["I", "2i", 0.3722, 0.7755, 0.7311]], "relaxed_in": "r²SCAN+U+rVV10 (U = 2.3 eV on Co)", "before_relaxation": {"source": "a guess, made by putting other elements into a known structure and scaling its cell", "space_group": "C2/m", "cell": {"a": 8.291, "b": 9.097, "c": 3.963, "beta": 101.28}, "sites": [["Co", "2a", 0, 0, 0], ["O", "4g", 0, 0.2321, 0], ["H", "8j", 0.0873, 0.2983, 0.1444], ["I", "4i", 0.2372, 0, 0.5913]]}}, "values": {"formation_energy_eV_per_atom": -0.825, "energy_above_hull_meV_per_atom": 5, "band_gap_eV": 2.21, "gap_is_direct": true, "least_direct_gap_eV": 2.21, "density_g_per_cm3": 3.95, "volume_Å3_per_atom": 16.31, "magnetic_order": "antiferromagnetic", "kind_of_order_is_decided_in_this_method": true, "net_moment_μB_per_formula_unit": 0.0, "formation_energy_with_spin_orbit_eV_per_atom": -0.819, "band_gap_with_spin_orbit_eV": 2.13, "dimensions_of_bonding": 1, "is_polar": false, "nearest_neighbours_Å": {"O–H": 0.97, "Co–O": 2.04, "H–I": 2.58}, "neighbours": {"Co": "2 O at 2.04 Å (180° apart) and 4 I (2 at 2.81 and 2 at 2.86 Å) [CoO₂I₄ octahedron]", "O": "2 H at 0.97 and 0.98 Å (106° apart) and 1 Co at 2.04 Å", "H1": "1 O at 0.97 Å, facing 1 I at 2.68 Å (O–H···I 148°)", "H2": "1 O at 0.98 Å, facing 1 I at 2.58 Å (O–H···I 169°)", "I": "1 H at 2.58 Å (bonded to another atom) and 2 Co at 2.81 and 2.86 Å (Co–I–Co 91°)"}, "lowest_mixture_of_other_formulas": [{"formula": "CoI2·6H2O", "space_group": "C2/m", "share_of_atoms": 0.778, "formation_energy_eV_per_atom": -0.988, "structure_is_by_analogy": true}, {"formula": "CoI2", "space_group": "P-3m1", "share_of_atoms": 0.222, "formation_energy_eV_per_atom": -0.276, "structure_is_from": "the Materials Project"}], "energy_above_that_mixture_meV_per_atom": 5}, "notes_on_the_results": {"notes": ["DFT reaches this structure both by itself and after a learned potential has taken the relaxation's first steps. No distortion of lower symmetry was looked for, except any that an order of spins or orbitals brings, so the crystal may be unstable against one.", "The crystal's relaxation began in space group C2/m with 9 atoms in the primitive cell, and didn't keep that symmetry.", "Through its 2 O and 4 I, Co shares edges with 2 Co.", "The strongest bonds, judged by their lengths, form chains, and the shortest contact between those is H–H at 2.56 Å. Between atoms other than H it is O–O at 3.11 Å.", "The formation energy is relative to Co's fitted energy, O₂'s fitted energy, H₂ molecules and solid I₂.", "Occupations of the d shells' natural orbitals, out of 1 for each spin, with U = 2.3 eV on Co: Co, majority 1.00 × 4, 0.99 and minority 0.99 × 2, 0.16, 0.14, 0.03.", "The electrons with a U may settle in several states, and this is the lowest that a search found in this cell. The orbitals with a U have less symmetry than the starting structure, and the atoms were free to follow."]}, "run_times": {"relaxation_and_ground_state": ["The learned potential PET-OMat, first guess at the structure, which DFT may not use (9 atoms): 10 s on 4 vCPUs (Intel Xeon).", "r²SCAN+U+rVV10 single point, 21 runs: from 4 s (9 atoms, 45 k-points, light settings) to 32 s (9 atoms, 72 k-points, spin-polarised) on 4 vCPUs, summing to 4.4 min.", "r²SCAN+U+rVV10 single point, 20 runs (spin-polarised, light settings): from 5 s (18 atoms, 75 k-points) to 27 s (18 atoms, 24 k-points) on 16 vCPUs, summing to 3.1 min.", "r²SCAN+U+rVV10 search for the lowest filling of the orbitals, 4 runs (spin-polarised, light settings): from 57 s (9 atoms, 18 k-points) to 3.5 min (9 atoms, 20 k-points) on 4 vCPUs (Intel Xeon), summing to 10 min.", "r²SCAN+U+rVV10 relaxation, 12 runs (spin-polarised): from 5 s (9 atoms, 75 k-points, 2 steps) to 5.5 min (18 atoms, 128 k-points, 17 steps) on 16 vCPUs, summing to 12 min.", "r²SCAN+U+rVV10 single point with band energies, 3 runs (18 atoms, spin-polarised): from 10 s (128 k-points, bands at 29 k-points) to 32 s (128 k-points, bands at 126 k-points) on 16 vCPUs, summing to 52 s.", "r²SCAN+U+rVV10+SOC single point with band energies (18 atoms, 24 k-points, bands at 11 k-points): 11 s on 16 vCPUs (AMD EPYC).", "Together these used 5.4 vCPU-hours."]}}